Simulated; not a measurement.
{"formula": "Mg2IrP", "space_group": "Amm2", "property": "electric field gradients and quadrupole couplings", "method": {"name": "r²SCAN", "program": "dft", "known_error": "These runs use's own PAW data, which differ from the ground state's."}, "notes": ["The gradients are for atoms at rest. Vzz is the tensor's principal value of largest size. A coupling is the size of eQVzz/h, for the isotope's tabulated quadrupole moment Q (Stone, IAEA, INDC(NDS)-0833, 2021). A site's number counts its element's sites in the structure's order.", "Spin–orbit coupling is left out, which can move the gradients at and beside Ir. In our tests it moved some heavy elements' by next to nothing, and Bi's in Bi₂Se₃ by over half."], "caution": "Some of these results are doubtful; see the notes after them.", "values": {"sites": {"Mg1": {"Vzz_1e21_V_per_m2": -1.86, "asymmetry": 0.37, "isotope": "25Mg", "quadrupole_coupling_size_MHz": 8.95, "highest_NQR_line_MHz": 2.62}, "Mg2": {"Vzz_1e21_V_per_m2": 1.57, "asymmetry": 0.59, "isotope": "25Mg", "quadrupole_coupling_size_MHz": 7.56, "highest_NQR_line_MHz": 2.14}, "Ir": {"Vzz_1e21_V_per_m2": -16.9, "asymmetry": 0.59, "Vzz_axis": "along c", "isotope": "191Ir", "quadrupole_coupling_size_MHz": 333, "highest_NQR_line_MHz": 176}, "P": {"Vzz_1e21_V_per_m2": -1.27, "asymmetry": 0.59}}}, "structure": {"cell": {"a": 3.492, "b": 4.057, "c": 9.791}, "sites": [["Mg", "2a", 0, 0, 0], ["Mg", "2b", 0.5, 0, 0.2992], ["Ir", "2a", 0, 0, 0.717], ["P", "2b", 0.5, 0, 0.5723]], "relaxed_in": "r²SCAN", "starting_structure": "a calculated one from the Alexandria database"}, "ground_state": {"method": "r²SCAN", "program": "dft", "energy_above_hull_meV_per_atom": 104, "magnetic_order": "none"}, "notes_on_the_results": {"notes": ["By Löwdin's projections in the DFT code, Ir's d orbitals hold 8.49 electrons, and dxy + dx²−y² − (dxz + dyz)/2 − dz² is +0.08, with z along the axis of Vzz. These counts move charge from anions to cations, so they compare only between sites with like neighbours, and to about 0.03 electron. A positive imbalance makes Vzz more positive, but uneven p orbitals, which aren't counted, often outweigh it.", "The gradient at Ir is less sure than the known error says.", "At Mg1, Mg2 and P, a coarser mesh of k-points may change the gradient by up to a quarter, or by 0.04 × 10²¹ V/m² where it is small."]}, "run_times": {"this_property": ["r²SCAN single point with electric field gradients (4 atoms, 14,720 k-points): 3.0 min on 4 vCPUs (Intel Xeon).", "r²SCAN single point with electric field gradients on a coarser k-mesh as a check (4 atoms, 5,760 k-points): 1.8 min on 4 vCPUs (Intel Xeon).", "r²SCAN single point (4 atoms, 2,940 k-points): 38 s on 4 vCPUs (AMD EPYC).", "Together these used 21 vCPU-minutes."]}}